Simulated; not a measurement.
{"formula": "Se2S", "space_group": "C2", "property": "lattice thermal conductivity", "of": {"temperature_K": 300}, "method": {"name": "the phonons' Boltzmann equation with three-phonon, four-phonon and isotope scattering, and wave-like tunnelling between branches, on forces from r²SCAN+rVV10", "program": "The DFT code, phono3py 4.13 and FourPhonon 1.3, with our own scripts for the force constants", "known_error": "In our test of r²SCAN+rVV10 near 300 K on 14 crystals of layers or chains, and none of molecules, it was typically a factor of 1.4 from the measured value, and mostly too high."}, "notes": ["Se and S are ordered here on sites with like surroundings, over which a real sample may mix them at random. The conductivity is the ordered model's. Scattering by disorder is left out, so the disordered alloy's may be several times lower, above all where it mixes unlike masses.", "The conductivity is a mean over directions, for the perfect lattice as it is at 0 K, whether or not that survives to this temperature.", "The force constants were fitted to the forces in 252 randomly displaced supercells, with Born charges found by perturbation theory with r²SCAN.", "Across weak bonds the value is the least sure: in three layered crystals, other random supercells moved it by 11 to 24%, and the ratio of the best direction to the worst by up to 37%.", "The strongest bonds set the cubic forces' share, which says little of a loosely held atom.", "The carriers' medians are weighted by the heat that each mode carries, and that of the free path needn't be the product of the other two. These medians follow whichever modes still carry the heat, so more scattering can raise them.", "The carriers' speed along a direction is only its part that way, and the figures that name no direction are of the mean.", "Branches are counted from the lowest at each wavevector.", "The phonons' mesh has 5,610 wavevectors, and a listed mode's share of the heat is that of all its equivalent wavevectors together. The modes nearest Γ also stand for the longer waves that the mesh misses, so their shares, and those of the lowest frequencies, depend on the mesh.", "Tunnelling between branches is in the conductivity, and is left out of the shares of the heat and of the medians.", "The grains' walls are taken to scatter every phonon. The values by axis within one grain have the bulk crystal's tunnelling.", "Wavevectors q are in the reciprocal axes of the conventional cell.", "The remaining notes are on the crystal's structure and ground state.", "The gap in r²SCAN+rVV10 is typically 20 to 30% too narrow, by our tests."], "values": {"conductivity_W_per_m_K": 1.8, "conductivity_by_axis_W_per_m_K": {"a": 0.92, "b": 0.7, "c": 3.8}, "isotopically_pure_conductivity_W_per_m_K": 1.8, "conductivity_in_100_nm_grains_W_per_m_K": 1.5, "conductivity_by_axis_within_one_100_nm_grain_W_per_m_K": {"a": 0.78, "b": 0.6, "c": 3.1}, "frequency_below_which_heat_is_carried_in_100_nm_grains_cm-1": {"50%": 45, "90%": 104}, "percent_of_heat_by_the_lowest_three_branches_in_100_nm_grains": 85, "lattice_thermal_diffusivity_mm2_per_s": 1.2, "isochoric_heat_capacity_MJ_per_m3_K": 1.49, "heat_carriers": {"median_free_path_nm": 10, "median_speed_km_per_s": 1.9, "median_lifetime_ps": 4.8, "percent_of_heat_capacity_that_carries_half_the_heat": 2.9}, "heat_carriers_along_the_best_direction": {"median_speed_km_per_s": 1.8, "median_lifetime_ps": 5.0, "percent_of_heat_capacity_that_carries_half_the_heat": 2.0}, "heat_carriers_along_the_worst_direction": {"median_speed_km_per_s": 1.0, "median_lifetime_ps": 4.6, "percent_of_heat_capacity_that_carries_half_the_heat": 1.6}, "frequency_below_which_heat_is_carried_cm-1": {"50%": 43, "90%": 98}, "percent_of_heat_by_frequency_cm-1": {"0 to 20": 14, "20 to 40": 31, "40 to 60": 30, "60 to 80": 11, "80 to 100": 5, "100 to 120": 2, "120 to 140": 2, "over 140": 5}, "percent_of_heat_by_branch": {"1": 26, "2": 28, "3": 34, "4": 6, "5": 5, "6": 2, "7 to 9": 1}, "modes_that_carry_the_most_heat": [{"branch": 3, "at": "q = (0, 0, 1/15)", "equivalent_wavevectors": 2, "frequency_cm-1": 22, "speed_km_per_s": 4.7, "lifetime_ps": 66, "percent_of_heat": 3.3}, {"branch": 2, "at": "q = (1/11, 0, 0)", "equivalent_wavevectors": 2, "frequency_cm-1": 7, "speed_km_per_s": 2.6, "lifetime_ps": 81, "percent_of_heat": 1.1}, {"branch": 3, "at": "q = (0, 1/17, 1/15)", "equivalent_wavevectors": 4, "frequency_cm-1": 25, "speed_km_per_s": 4.3, "lifetime_ps": 15, "percent_of_heat": 1.1}, {"branch": 2, "at": "q = (1/11, 1/17, 0)", "equivalent_wavevectors": 4, "frequency_cm-1": 13, "speed_km_per_s": 3.2, "lifetime_ps": 24, "percent_of_heat": 0.9}, {"branch": 3, "at": "q = (1/11, 0, 1/15)", "equivalent_wavevectors": 2, "frequency_cm-1": 26, "speed_km_per_s": 4.5, "lifetime_ps": 24, "percent_of_heat": 0.9}, {"branch": 3, "at": "q = (1/11, 1/17, −1/15)", "equivalent_wavevectors": 4, "frequency_cm-1": 27, "speed_km_per_s": 4.1, "lifetime_ps": 14, "percent_of_heat": 0.8}, {"branch": 3, "at": "q = (0, 1/17, 2/15)", "equivalent_wavevectors": 4, "frequency_cm-1": 45, "speed_km_per_s": 4.2, "lifetime_ps": 15, "percent_of_heat": 0.8}, {"branch": 1, "at": "q = (1/11, 0, 0)", "equivalent_wavevectors": 2, "frequency_cm-1": 6, "speed_km_per_s": 2.0, "lifetime_ps": 83, "percent_of_heat": 0.7}], "heat_capacity_weighted_anharmonic_linewidth_percent_of_frequency": 3.0, "cubic_forces_at_classical_thermal_displacements_percent_of_harmonic": 20, "four_phonon_percent_of_heat_carrying_phonons_scattering": 13, "tunnelling_percent_of_conductivity": 3}, "structure": {"cell": {"a": 7.288, "b": 4.448, "c": 4.824, "beta": 90.69}, "sites": [["Se", "4c", 0.1148, 0, 0.3256], ["S", "2a", 0, 0.6933, 0]], "relaxed_in": "r²SCAN+rVV10", "starting_structure": "a calculated one from the Alexandria database"}, "ground_state": {"method": "r²SCAN+rVV10", "program": "dft", "energy_above_hull_meV_per_atom": 35, "magnetic_order": "none"}, "notes_on_the_results": {"notes": ["The conductivity would be 18% higher without four-phonon scattering, and 5% lower in the relaxation-time approximation.", "Our own correction for the longest sound waves, which phono3py's mesh samples poorly, gives 6% of the conductivity.", "Tunnelling isn't calculated again for the mean values without four-phonon scattering, with one isotope of each element and in grains, but is held at 0.05 W/(m K).", "By the fitted force constants, the lowest optical mode at Γ is 111 cm⁻¹, moving the atoms mostly along b, with 86% of its kinetic energy on Se and 14% on S; and the lowest mode of the waves that double the cell, at q = (1/2, 1/2, 1/2), is 41 cm⁻¹, with 78% of its kinetic energy on Se and 22% on S.", "A separate calculation of its harmonic spectrum, by frozen waves, found no imaginary mode at its own wavevectors."]}, "run_times": {"this_property": ["Drawing of randomly displaced supercells: 2 s on 4 vCPUs (Intel Xeon).", "r²SCAN+rVV10 single point, 78 runs: from 8 s (30 atoms, 2×2×2 k-mesh) to 29 s (30 atoms, 36 k-points) on 16 vCPUs, summing to 15 min.", "r²SCAN+rVV10 single point, 178 runs: from 11 s (18 atoms, 12 k-points) to 25 s (24 atoms, 12 k-points) on 4 vCPUs (AMD EPYC), summing to 52 min.", "r²SCAN DFPT permittivity and Born charges with their ground state (3 atoms, 180 k-points, further k-points of its own for the field's response): 40 s on 4 vCPUs (AMD EPYC).", "phono3py and FourPhonon, phonon Boltzmann transport with three-phonon scattering and randomly sampled four-phonon processes, after a fit of force constants to given forces (3 atoms, 5,610 three-phonon q-points): 9.1 min on 16 vCPUs (AMD EPYC).", "Together these used 10 vCPU-hours."]}}